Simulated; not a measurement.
{"formula": "C20H12Br2N2", "space_group": "P-1", "property": "Bader charges", "method": {"name": "r²SCAN+rVV10, with Bader's analysis of the density", "program": "our DFT code", "known_error": "In our tests on over 100 crystals, our DFT code's and VASP's mean charges of an element differed by 0.01 e in the median, and by about 0.3 e at most, in perchlorates, where our DFT code's match a calculation with all the electrons."}, "notes": ["Sites are numbered by element in the order of the structure's list, and are given only where an element's atoms differ by 0.05 e or more.", "A Bader charge is not an oxidation state: in a salt it's usually smaller, and in an alloy it also counts how the atoms share the space.", "Our own script averages the atoms' charges, and gives any maximum of the density on a bond between two like atoms of a non-metal or metalloid to those atoms.", "The remaining notes are on the crystal's structure and ground state.", "In a crystal of molecules, the gap in r²SCAN+rVV10 was typically 35 to 45% narrower than by G₀W₀ in our tests."], "structure": {"cell": {"a": 5.957, "b": 11.793, "c": 11.83, "alpha": 104.98, "beta": 90.37, "gamma": 98.18}, "sites": [["C", "2i", -0.0045, 0.3576, 0.1544], ["C", "2i", 0.0239, 0.5244, 0.8275], ["C", "2i", 0.0364, 0.2094, 0.5429], ["C", "2i", 0.0692, 0.3121, 0.5045], ["C", "2i", 0.0957, 0.6704, 0.5698], ["C", "2i", 0.1384, 0.564, 0.2443], ["C", "2i", 0.1541, 0.8757, 0.4927], ["C", "2i", 0.1798, 0.3247, 0.2073], ["C", "2i", 0.2414, 0.9665, 0.1863], ["C", "2i", 0.2666, 0.8483, 0.1399], ["C", "2i", 0.2885, 0.7553, 0.6089], ["C", "2i", 0.3172, 0.5344, 0.2987], ["C", "2i", 0.3145, 0.8582, 0.5697], ["C", "2i", 0.3416, 0.4142, 0.2813], ["C", "2i", 0.3442, 0.0888, 0.9022], ["C", "2i", 0.3704, 0.9713, 0.8529], ["C", "2i", 0.385, 0.1824, 0.2335], ["C", "2i", 0.422, 0.0573, 0.1912], ["C", "2i", 0.4654, 0.7284, 0.6821], ["C", "2i", 0.4746, 0.8224, 0.0962], ["H", "2i", 0.0776, 0.5892, 0.5978], ["H", "2i", 0.1265, 0.7116, 0.9014], ["H", "2i", 0.1202, 0.6564, 0.2575], ["H", "2i", 0.0802, 0.9887, 0.2204], ["H", "2i", 0.1647, 0.4985, 0.8684], ["H", "2i", 0.1262, 0.7782, 0.1373], ["H", "2i", 0.1785, 0.954, 0.4599], ["H", "2i", 0.2168, 0.3792, 0.5342], ["H", "2i", 0.1866, 0.1109, 0.9407], ["H", "2i", 0.228, 0.9021, 0.851], ["H", "2i", 0.4403, 0.6016, 0.3556], ["H", "2i", 0.4637, 0.9246, 0.5963], ["N", "2i", 0.2075, 0.2093, 0.1843], ["N", "2i", 0.4871, 0.6153, 0.6623], ["Br", "2i", 0.2471, 0.1882, 0.6545], ["Br", "2i", 0.4836, 0.3384, 0.9657]], "relaxed_in": "r²SCAN+rVV10", "starting_structure": "a measured one from the Crystallography Open Database"}, "values": {"mean_charges_e": {"C": 0.09, "H": 0.07, "N": -1.27, "Br": -0.09}, "charges_of_unlike_sites_e": {"C1": -0.03, "C2": -0.03, "C3": -0.14, "C4": 0.01, "C5": -0.01, "C6": -0.03, "C7": 0.01, "C8": 0.52, "C9": -0.03, "C10": 0.0, "C11": -0.01, "C12": -0.02, "C13": -0.02, "C14": 0.53, "C15": 0.01, "C16": -0.03, "C17": 0.61, "C18": -0.01, "C19": 0.61, "C20": -0.13}, "mean_basin_volumes_Å3": {"C": 10.5, "H": 6.7, "N": 16.2, "Br": 35.8}}, "ground_state": {"method": "r²SCAN+rVV10", "program": "our DFT code", "energy_above_hull_meV_per_atom": 293, "magnetic_order": "none"}, "notes_on_the_results": {"notes": ["The remaining notes are on the crystal's structure and ground state.", "Its volume ends 8% smaller than in the measured structure from which it began. The calculation leaves out thermal and zero-point expansion."]}, "run_times": {"this_property": ["Our DFT code, r²SCAN+rVV10 single point with Bader charges (72 atoms, 60 k-points): 52 s on 16 vCPUs (Intel Xeon)."]}}